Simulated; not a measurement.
{"formula": "Sr3(BO3)2", "space_group": "R-3c", "property": "vacancy", "of": {"defect": "Sr vacancy", "charge": 0}, "method": {"name": "r²SCAN supercell, relaxed in a fixed cell", "program": "dft", "known_error": "In 25 pure metals the vacancy's energy was 0.3 eV from the measured one on average and up to 1.1 eV off, and five vacancies other than O's in compounds with a gap were 0.2 to 1.1 eV too low; no alloy or metallic compound was checked, and of magnetic compounds only two oxides, whose O vacancies were 0.3 and 0.9 eV too high."}, "notes": ["It is in a supercell of 88 atoms that repeats every 11.3 Å.", "In the compound the chemical potential of Sr is at most its element's, and wherever it is lower, the vacancy costs less by as much.", "Only the neutral defect was calculated, though in a crystal with a gap a charged one may cost less.", "The remaining notes are on the crystal's structure and ground state.", "The gap in r²SCAN is typically 20 to 30% too narrow, by our tests."], "caution": "Some of these results are doubtful; see the notes after them.", "structure": {"cell": {"a": 9.055, "c": 12.534}, "sites": [["Sr", "18e", 0.3547, 0, 0.25], ["B", "12c", 0, 0, 0.1156], ["O", "36f", 0.01, 0.1581, 0.3857]], "relaxed_in": "r²SCAN", "starting_structure": "a measured one from the Crystallography Open Database"}, "values": {"formation_energy_with_its_atom_put_in_its_element_eV": 9.55, "the_same_with_no_atom_moved_eV": 10.63, "element_as": "fcc Sr (space group Fm-3m, ferromagnetic in r²SCAN, unlike the real metal; the moments lower that metal by about 8 meV per Sr atom)", "change_of_net_moment_muB": 2.0}, "ground_state": {"method": "r²SCAN", "program": "dft", "energy_above_hull_meV_per_atom": 0, "magnetic_order": "none"}, "notes_on_the_results": {"notes": ["Relaxing moves the nearest atoms: 8 O by 0.02 to 0.39 Å outwards; 2 B by under 0.01 Å.", "The crystal's gap in r²SCAN is 5.19 eV, and the vacancy leaves 2.0 empty states about 0.1 eV above the valence band.", "Many real oxides, nitrides and halides trap a hole on one or two anions beside a cation's vacancy, and a functional without exact exchange tends to spread it. So such a vacancy's empty levels may lie much deeper in the gap, and nothing here shows that it is a shallow acceptor.", "One Sr lies 7.0 Å away, about as far as the supercell reaches, yet its bond to one O, which is 4.6 Å from the defect, goes from 2.92 to 3.03 Å. So the distortion may be that of the defect and its copies together, and a lone one's may differ. A learned potential (PET-OMat) gave DFT its first guess, and found no other low minimum by pushing the atoms around this vacancy. From the undistorted crystal, DFT reached the same energy. Four further starting structures for DFT had a new bond between two of the vacancy's anions. Those gave no clearly lower form. Also relaxed: the same site from a starting structure with bonded anions, 1.01 eV higher (its largest move is O's 0.86 Å and its shortest new contact is O–O at 1.49 Å)."]}, "run_times": {"this_property": ["The learned potential PET-OMat, relaxations of a supercell with a vacancy (87 atoms, 1 defect position): 2.7 min on 16 vCPUs (AMD EPYC).", "r²SCAN relaxation in a fixed cell, 12 runs (4 k-points): from 19 s (88 atoms, 5 steps) to 60 s (87 atoms, spin-polarised, 6 steps) on 16 vCPUs (AMD EPYC), summing to 7.9 min.", "r²SCAN single point, 14 runs (87 atoms, spin-polarised): from 23 s (4 k-points) to 2.1 min (3×3×3 k-mesh) on 16 vCPUs (AMD EPYC), summing to 8.2 min.", "r²SCAN single point, 2 runs (22 atoms): 8 s (16 k-points) and 14 s (108 k-points) on 4 vCPUs (AMD EPYC).", "Together these used 5.0 vCPU-hours.", "Its runs, timed or not, include those on the perfect crystal, but not any shared ones behind its element's energy."]}}